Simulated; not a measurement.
{"formula": "Li3P7", "space_group": "P2_12_12_1", "property": "point defect", "of": {"defect": "Si on P's site", "site": ["P", "4a", 0.0339, 0.9436, 0.566]}, "method": {"name": "DD-RSH-CAM supercell at one k-point, with the atoms held where r²SCAN left them after a search in PBEsol, and corrected for its size", "program": "VASP 6.6.1, with our DFT code for the band gap and the permittivities, and pydefect 0.10.1 for the correction", "known_error": "Four deep acceptors' levels were 0.4 to 1.2 eV deeper than measured."}, "notes": ["Charges from +1 to −1 were calculated, in a supercell of 80 atoms whose images lie 12.4 Å apart. There, at one mean-value k-point, away from Γ, VASP relaxed eleven defect structures with PBEsol, and then, with r²SCAN, the best at each charge that the defect held. A relaxation stops, often at its first step in the second functional, once it is predicted to gain under 4 meV more in the first or 8 meV in the second, and that gain is counted. One that runs out of steps may have up to 50 meV left. The size correction (after Kumagai and Oba) uses a static permittivity of 9.1 to 10.4 by axis. Of three sites it is on the one that is lowest at a charge of −1, by 0.02 and 0.76 eV in PBEsol. Its other charges were started only there, and on another site its levels may differ. Of the seven sites that P has, only three were calculated.", "Only the nearest neighbours are listed, so longer bonds may be left out.", "The remaining notes are on the crystal's structure and ground state.", "The gap in r²SCAN is typically 20 to 30% too narrow, by our tests."], "structure": {"cell": {"a": 7.625, "b": 9.831, "c": 10.536}, "sites": [["Li", "4a", 0.0703, 0.0255, 0.0147], ["Li", "4a", 0.0977, 0.801, 0.8093], ["Li", "4a", 0.1508, 0.6929, 0.3161], ["P", "4a", 0.0334, 0.9298, 0.2343], ["P", "4a", 0.0339, 0.9436, 0.566], ["P", "4a", 0.0945, 0.6334, 0.0048], ["P", "4a", 0.1265, 0.2816, 0.0046], ["P", "4a", 0.1366, 0.0483, 0.3882], ["P", "4a", 0.1841, 0.4287, 0.6178], ["P", "4a", 0.218, 0.3747, 0.1805]], "relaxed_in": "r²SCAN", "starting_structure": "a calculated one from the Materials Project"}, "values": {"host_band_gap_eV": 2.88, "stable_charges": [0, -1], "further_charges_may_be_stable": true, "transition_levels": [{"charges": "0/-1", "above_valence_band_eV": 0.57, "below_conduction_band_eV": 2.31}]}, "ground_state": {"method": "r²SCAN", "program": "our DFT code", "energy_above_hull_meV_per_atom": 3, "magnetic_order": "none"}, "notes_on_the_results": {"notes": ["VASP then ran DD-RSH-CAM on three of the defect's structures and on the perfect cell, with the atoms held. Those are the states that were stable in r²SCAN or might become so, and the hybrid hasn't tested any other charge. The valence-band top is the perfect cell's highest level, moved by r²SCAN's step from its k-point to the true top, and the gap of 2.9 eV is DD-RSH-CAM's by our DFT code. DD-RSH-CAM's share of exact exchange falls from 100% at short range to 16% at long range, which is the inverse of the crystal's electronic permittivity, and is half way between at 0.4 Å.", "As the Fermi level rises through the gap, the defect's charge goes from 0 to −1. (0/−1) lies 0.57 eV above the valence-band top and 2.31 eV below the conduction-band bottom. No positive state was found to be stable in the gap (but no starting structure put a second hole into the first one's distortion).", "Counting from the valence-band top, the study from r²SCAN's energies, in HSE06's gap of 2.5 eV, has (0/−1) at 0.62 eV. That puts (0/−1) 1.92 eV below HSE06's conduction-band bottom. That study's energy at a charge of 0 isn't plain r²SCAN's, whose self-interaction tends to spread a carrier. The trapped hole's energy is taken from its orbital, as calculated in the same structure without that carrier.", "At a charge of −1, it has 3 P at 2.22 to 2.35 Å, where P had 3 P at 2.14 to 2.28 Å. At a charge of 0, with one unpaired electron and 69% of the atoms' spin on two P and one Si, it has 3 P at 2.27 to 2.36 Å, where P had 3 P at 2.14 to 2.28 Å.", "With self-interaction taken out, the study in r²SCAN traps a hole 0.62 eV from the valence-band top, at a charge of 0. Methods can differ by half an eV or more on such a carrier, even on one structure."]}, "run_times": {"this_property": ["Our DFT code, r²SCAN DFPT permittivity and Born charges with their ground state (40 atoms, 24 k-points, further k-points of its own for the field's response): 64 s on 16 vCPUs (AMD EPYC).", "Our DFT code, RPA@r²SCAN dielectric matrix at one q-point with its ground state (40 atoms, 1 k-point, 3,295 empty bands, 100 eV screening cutoff): 3.2 min on 16 vCPUs (AMD EPYC).", "Our DFT code, DD-RSH-CAM single point (40 atoms, 3×3×3 k-mesh): 3.3 min on 32 vCPUs (AMD EPYC).", "Our DFT code, DD-RSH-CAM's screened stand-in single point with band energies (40 atoms, 3×3×3 k-mesh, bands at 3 k-points): 5.1 min on 32 vCPUs (AMD EPYC).", "Our DFT code, r²SCAN single point (40 atoms, 3×3×3 k-mesh): 8 s on 16 vCPUs (AMD EPYC).", "Our DFT code, HSE06 single point with band energies (40 atoms, 3×3×3 k-mesh, bands at 3 k-points): 4.7 min on 32 vCPUs (AMD EPYC).", "Our DFT code, r²SCAN single point with band energies (40 atoms, 36 k-points, bands at 4 k-points): 13 s on 16 vCPUs (AMD EPYC).", "Our DFT code, r²SCAN DFPT Γ-point phonons, permittivity and Born charges with their ground state (40 atoms, 24 k-points, further k-points of its own for the field's response): 3.8 min on 16 vCPUs (AMD EPYC).", "pydefect, finite-size charge corrections, 34 runs: 2 to 4 s each on 4 vCPUs (AMD EPYC), summing to 88 s.", "Its runs, timed or not, include those on the perfect crystal, and the semilocal search for the defect's structures."]}}